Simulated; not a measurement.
{"formula": "VWCoIr", "space_group": "Pmmm", "property": "plasma frequency and Fermi velocity", "method": {"name": "r²SCAN", "program": "The DFT code and BoltzTraP2 26.3.1", "known_error": "In our tests on 28 metals, its plasma frequencies missed the measured ones by 13% in the median and were mostly too high, most of all in the magnets Fe and FeSn, at 1.7 and 2.6 times the measured."}, "notes": ["BoltzTraP2 interpolated the bands from 322 irreducible k-points. The sums over the Fermi surface are at 300 K, without spin–orbit coupling. The plasma frequency is Drude's, unscreened. All electrons are taken to have one mean free path λ, which isn't calculated. Correlations that make electrons heavier are left out.", "These are the figures of the magnetic order that is given, and can change much with that order.", "The remaining notes are on the crystal's structure and ground state.", "r²SCAN puts the magnetic metals Cr, Fe and Co too low in energy beside many of their compounds, so one that has been made can seem unstable, most of all where that element is among its competing phases.", "r²SCAN can give a metal moments that are too large, or that the real one lacks, and can choose the wrong order."], "values": {"plasma_frequency_eV": 5.75, "rms_fermi_velocity_1e5_m_per_s": 4.7, "resistivity_times_mean_free_path_1e-16_ohm_m2": 7.74, "lowest_plasma_frequency_eV": 3.81, "highest_plasma_frequency_eV": 6.57, "resistivity_times_mean_free_path_along_best_axis_1e-16_ohm_m2": 5.75, "resistivity_times_mean_free_path_along_worst_axis_1e-16_ohm_m2": 20.7}, "structure": {"cell": {"a": 3.716, "b": 3.739, "c": 3.844}, "sites": [["V", "1a", 0, 0, 0], ["W", "1d", 0.5, 0, 0.5], ["Co", "1g", 0, 0.5, 0.5], ["Ir", "1f", 0.5, 0.5, 0]], "relaxed_in": "r²SCAN", "starting_structure": "a calculated one from the Alexandria database"}, "ground_state": {"method": "r²SCAN", "program": "dft", "energy_above_hull_meV_per_atom": 117, "magnetic_order": "antiferromagnetic"}, "notes_on_the_results": {"notes": ["The plasma frequency is 6.57 eV along a, 6.44 along c and 3.81 along b, with a root mean square of 5.75. On their own k-mesh, these sums have 0.76 states per eV and atom at the Fermi level.", "The resistivity times λ is 5.75 × 10⁻¹⁶ Ω m² along a, 6.05 along c and 20.7 along b, with a harmonic mean of 7.74."]}, "run_times": {"this_property": ["r²SCAN single point with band energies, 3 runs (8 atoms, 800 k-points, spin-polarised): from 19 s (bands at 132 k-points) to 28 s (bands at 320 k-points) on 16 vCPUs, summing to 67 s.", "BoltzTraP2, band interpolation and Boltzmann transport, 2 runs (8 atoms): 15 s (20 bands, 322 irreducible k-points) and 16 s (16 bands, 132 irreducible k-points) on 4 vCPUs (AMD EPYC).", "Together these used 20 vCPU-minutes."]}}